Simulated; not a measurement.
{"property": "formation energy and charge levels of a defect in a 2D semiconductor or insulator", "host": "monolayer MoSe₂ (2H)", "formula": "MoSe2", "defect": "Hf on a site of Se", "symbol": "Hf_Se", "series": ["Atoms on a site of Se, in monolayer MoSe₂, with what is put in changing", "Monolayers with Hf on the site of an anion, with the host changing"], "method": "Plane-wave PAW DFT in our DFT code, on a free-standing monolayer that repeats only in its plane, with no symmetry and no vibrations. r²SCAN+rVV10 made 72 rough relaxations in a cell of 48 sites at one k-point, from different sites, remade bonds, random moves and net spins, and from the lowest neutral shapes among 120 relaxations in the learned potential PET-MAD and in another. r²SCAN+rVV10 relaxed the lowest few at each charge in the main cell of 108 sites at Γ, and HSE06, which has no dispersion here, relaxed the lowest few of those, and each charge's shape at the next. r²SCAN+rVV10 also tried HSE06's lowest. rev-vdW-DF2 relaxed only r²SCAN+rVV10's lowest, or failing that HSE06's. Each of these three functionals has its own lattice, which is held. Forces were brought under 0.025 eV/Å. The charges from −2 to +2 were tried. The screened hybrid is a single point on HSE06's structure. It is r²SCAN with a share of exact exchange that follows the sheet's calculated screening, from 6% at short range to 100% at long range. Spin–orbit coupling is only in the values that name it, which are single points with any moment along the normal. Each listed charge's lowest state in the main cell was tested by our DFT code's search for lower electronic states. A charged cell is corrected to a lone defect by our own form of the dielectric-slab correction (after Komsa and others, Phys. Rev. X 4, 031044), with r²SCAN+rVV10's static polarisabilities and the far atoms' potentials.", "lab_check_and_known_error": "This kind missed its lab check for levels, sites and ionisation energies, and passed it for the type of doping. The levels were measured by tunnelling in Mo and W dichalcogenides on substrates, while these sheets are free, and are themselves uncertain by 0.1 to 0.35 eV. With spin–orbit shifts added, HSE06's one-electron levels missed 21 measured depths by 0.30 eV on average (14% of the gap, against a mark of 10%), mostly by being shallower, and ordered 87% of clearly different pairs rightly. Its charge transition levels missed 12 by 0.29 eV (15%), the screened hybrid's by 0.27 (14%), and both ordered only 55% rightly. HSE06 had the measured type of doping in 24 of 26 cases, and the site, shape or spin in 10 of 14, some of them measured on thicker crystals, and two hosts' ionisation energies missed by 3% on average. Before doubtful measurements were set aside those were 25 of 29, 10 of 15 and, for three hosts, 6%. No formation energy was checked against a measurement. In r²SCAN+rVV10, and mostly in Mo and W dichalcogenides, a cell about twice as large moved formation energies and levels by 0.02 eV on average (under 1% of the mean energy or gap), though a shallow carrier's can move by 0.2. In that functional VASP repeated 49 formation energies to 0.02 eV on average (0.7% of their mean size), and 99 levels to under 0.01 eV (0.3% of the gap). In 59 cases from across this kind, a search with three times the starts found an HSE06 state that was over 0.1 eV lower (4% of a typical gap) at 10 of 195 charges, by up to 0.85 eV, though at none in a Mo or W dichalcogenide.", "definitions": "A defect counts as named while its guests stay near their sites and no other atom leaves its own by most of a bond. Other defects of the same atoms, such as swaps, weren't searched in full. Charge transition levels are thermodynamic, between the lowest shapes and spins found at each charge, and include the weakly screened energy of charging a sheet in vacuum. Of the band gaps, only the screened hybrid's and G₀W₀'s have that energy too, so a level just beyond another method's edge (a negative depth) can be inside a free sheet's gap. The screened hybrid's depths can be a few tenths of an eV too large, as its gap is mostly wider than G₀W₀'s and lacks spin–orbit coupling. A substrate or a dielectric would narrow the gap, and make donors and acceptors shallower. A carrier spreads over the cell if its mean weight on the outer half of the atoms is over 60% of that on all. A charge that is only such a carrier isn't counted, and a method that doesn't hold a charge has no value for its levels. A defect that is positive at mid-gap acts as a donor, and one that is negative as an acceptor, while a neutral one may still be a deep trap. There two charges are given where a level lies within 0.1 eV, and a neutral defect's spread carrier counts as given up. The screening length is 2π times the in-plane polarisability. One-electron levels are Kohn–Sham eigenvalues above that method's valence band, aligned by the far atoms with no charge correction. They're among the ten bands on either side of the last filled one, less those that spread over the cell. Without spin or spin–orbit coupling each holds two electrons. HSE06's solid reservoirs have r²SCAN+rVV10's cells, which are scaled to its own minimum unless they hold layers, chains or molecules. In a limit that is rich in one of the host's elements, the monolayer sets the other's, and no further compound is considered. A method in which the monolayer is unstable against its elements has no such limits. Heights count from the bent sheet, and nearest atoms are in Å from the defect's middle, with z along the normal. Moments are Hirshfeld's. A small v is a vacancy.", "notes": ["In HSE06 the level to the charge +2 lies well inside the valence band, and isn't listed.", "At the charge -2, r²SCAN+rVV10 didn't hold a further electron at the defect."], "host_values": {"lattice_constants_Å": {"HSE06": [3.281], "r²SCAN+rVV10": [3.304], "rev-vdW-DF2": [3.304]}, "bonds_in_HSE06_Å": {"Mo–Se": [2.51]}, "band_gap_eV": {"HSE06": 1.98, "screened hybrid": 2.44, "r²SCAN+rVV10": 1.57, "rev-vdW-DF2": 1.49, "r²SCAN+rVV10 with spin–orbit coupling": 1.46, "G₀W₀ from r²SCAN, on HSE06's structure": 2.18}, "valence_band_from_the_vacuum_eV": {"HSE06": -5.72, "screened hybrid": -5.99, "r²SCAN+rVV10": -5.58, "rev-vdW-DF2": -5.53, "r²SCAN+rVV10 with spin–orbit coupling": -5.48}, "static_screening_length_in_r²SCAN+rVV10_Å": 49.5, "carriers_trapped_by_the_perfect_sheet": {"about": "In the same cells and methods, the sheet with no defect was searched for a pair of holes or of electrons that traps itself, from joined atoms and broken bonds, and in HSE06 for a single carrier, from a few distortions. A positive depth means that they are lower trapped than in the band, and a negative one that the state is metastable. No barrier to trapping was calculated, and none of this was checked against a measurement.", "states": [{"carriers": "an electron", "structure_in_HSE06": "No bond is made or broken. The largest moment is 0.53 μB, on Mo.", "transition": "(0/-1)", "below_the_conduction_band_eV": {"HSE06": -0.29, "screened hybrid": -0.07}}]}, "formation_energy_eV_per_formula_unit": {"HSE06": -2.31, "r²SCAN+rVV10": -2.05, "rev-vdW-DF2": -1.85}}, "formation_energy_when_neutral_eV": {"from hcp Hf and solid Se (P3_121)": {"HSE06": 2.52, "r²SCAN+rVV10": 2.65, "rev-vdW-DF2": 2.51}, "on the two limits": "They are lower bounds, since a guest's own compounds with the host's elements may form first, which can raise them by several eV.", "Mo-rich, with Hf from hcp Hf": {"HSE06": 1.36, "r²SCAN+rVV10": 1.63, "rev-vdW-DF2": 1.58}, "Se-rich, with Hf from hcp Hf": {"HSE06": 2.52, "r²SCAN+rVV10": 2.65, "rev-vdW-DF2": 2.51}}, "charge_with_the_Fermi_level_at_mid_gap": {"HSE06": "0", "screened hybrid": "0", "r²SCAN+rVV10": "0", "rev-vdW-DF2": "0"}, "charges_stable_within_the_gap": {"HSE06": [1, 0], "screened hybrid": [1, 0]}, "charge_transition_levels": [{"transition": "(+1/0)", "from_the_vacuum_eV": {"HSE06": -5.51, "screened hybrid": -5.49, "r²SCAN+rVV10": -5.51, "rev-vdW-DF2": -5.54, "r²SCAN+rVV10 with spin–orbit coupling": -5.5}, "above_the_valence_band_eV": {"HSE06": 0.22, "screened hybrid": 0.5, "r²SCAN+rVV10": 0.07, "rev-vdW-DF2": -0.01, "r²SCAN+rVV10 with spin–orbit coupling": -0.02}, "below_the_conduction_band_eV": {"HSE06": 1.76, "screened hybrid": 1.94, "r²SCAN+rVV10": 1.5, "rev-vdW-DF2": 1.5, "r²SCAN+rVV10 with spin–orbit coupling": 1.48}}, {"transition": "(0/-1)", "from_the_vacuum_eV": {"HSE06": -3.55, "screened hybrid": -3.55}, "above_the_valence_band_eV": {"HSE06": 2.18, "screened hybrid": 2.44}, "below_the_conduction_band_eV": {"HSE06": -0.2, "screened hybrid": 0.0}, "notes_on_the_results": {"caution": ["In HSE06 and the screened hybrid the perfect sheet's own level for trapped electrons is deeper than this one or within 0.2 eV of it, so in this step the defect holds them little better, if at all."]}}], "agreement_of_the_methods": "HSE06, r²SCAN+rVV10 and rev-vdW-DF2 agree on the sign of the formation energy from the elements, and span 0.14 eV, or 5% of the largest. HSE06, screened hybrid, r²SCAN+rVV10 and rev-vdW-DF2 agree on its charge at mid-gap. From the vacuum, the 4 functionals' (+1/0) levels span 0.05 eV, or 3% of HSE06's gap. From the vacuum, the 2 functionals' (0/-1) levels span 0.00 eV, or 0% of HSE06's gap.", "states": [{"charge": 1, "method": "HSE06", "net_spin_μB": 1, "structure": "One Hf lies 0.23 Å outwards and 0.43 Å sideways from a site of Se, with 4 Mo at 2.65 (×2), 2.95 and 3.82 Å and 4 Se at 2.80 (×2), 3.20 and 3.22 Å.", "largest_moments_μB": ["Mo 0.55", "Hf 0.19"], "Bader_charges_e": ["Hf +1.39"], "one_electron_levels_in_the_gap_eV": {"HSE06": ["1.91: up, empty, 62% on Mo, 28% on Se, 9% on Hf", "0.90: down, empty, 55% on Mo, 26% on Se, 19% on Hf", "1.92: down, empty, 59% on Mo, 30% on Se, 10% on Hf"], "r²SCAN+rVV10 with spin–orbit coupling": ["0.43: empty", "1.41 (×2): empty"]}, "charge_correction_eV": 0.78, "nearest_atoms": ["Hf 0.00 0.00 1.77", "Mo -1.94 1.11 -0.15", "Mo 1.25 1.17 -0.24", "Mo -0.40 -1.68 -0.24", "Se 2.79 0.21 1.60", "Se 1.21 -2.53 1.60", "Se -1.94 2.96 1.57", "Se -3.54 0.19 1.57", "Se 1.20 2.96 1.56", "Se -1.97 -2.53 1.56", "Se -0.38 0.21 -1.89", "Mo 2.89 -1.67 -0.08"]}, {"charge": 0, "method": "HSE06", "net_spin_μB": 0, "structure": "One Hf lies 0.17 Å outwards from a site of Se, with 3 Mo at 2.68 Å and 6 Se at 3.16 (×4) and 3.17 (×2) Å.", "Bader_charges_e": ["Hf +1.34"], "one_electron_levels_in_the_gap_eV": {"HSE06": ["0.17 (×2): filled, 65% on Mo, 25% on Se, 10% on Hf"], "r²SCAN+rVV10 with spin–orbit coupling": ["0.07 (×2): filled", "0.18 (×2): filled"]}, "nearest_atoms": ["Hf 0.00 0.00 1.69", "Mo -1.63 0.94 -0.23", "Mo -0.01 -1.87 -0.23", "Mo 1.61 0.94 -0.23", "Se 3.15 -0.01 1.55", "Se 1.58 -2.73 1.56", "Se 1.56 2.74 1.55", "Se -1.58 2.74 1.56", "Se -3.17 -0.01 1.56", "Se -1.60 -2.73 1.55", "Se -0.01 0.00 -1.90"]}, {"charge": -1, "method": "HSE06", "net_spin_μB": 1, "structure": "One Hf lies 0.17 Å outwards and 0.32 Å sideways from a site of Se, with 4 Mo at 2.63, 2.66, 2.83 and 3.90 Å and 6 Se at 2.86, 2.91, 3.14, 3.24, 3.41 and 3.46 Å.", "largest_moments_μB": ["Mo 0.57", "Mo 0.47", "Mo -0.24", "Mo 0.06", "Mo -0.05"], "Bader_charges_e": ["Hf +1.34"], "one_electron_levels_in_the_gap_eV": {"HSE06": ["0.16: up, filled, 66% on Mo, 25% on Se, 9% on Hf", "0.32: up, filled, 61% on Mo, 26% on Se, 13% on Hf", "1.35: up, filled, 68% on Mo, 31% on Se", "0.21: down, filled, 67% on Mo, 26% on Se, 7% on Hf", "0.36: down, filled, 63% on Mo, 26% on Se, 11% on Hf"]}, "charge_correction_eV": 0.65, "nearest_atoms": ["Hf 0.00 0.00 1.70", "Mo 1.83 1.10 -0.16", "Mo 0.24 -1.73 -0.28", "Mo -1.42 1.14 -0.25", "Se -1.35 -2.52 1.57", "Se -2.90 0.21 1.61", "Se 1.83 -2.54 1.52", "Se 3.41 0.17 1.57", "Se 1.81 2.94 1.57", "Se -1.33 2.95 1.52", "Se 0.24 0.19 -1.89"]}], "run_times": ["r²SCAN+rVV10 single point in our DFT code (48 atoms): 16 s on 4 vCPUs (AMD EPYC).", "r²SCAN+rVV10 rough relaxations of the search, up to eight in turn, in our DFT code, 16 runs (48 atoms): 243 to 12,075 s each on 4 vCPUs (AMD EPYC, Intel Xeon).", "relaxations with a learned potential, and not DFT (48 atoms): 8 s on one shared H100.", "relaxations with the learned potential PET-MAD, and not DFT (48 atoms): 108 s on 16 vCPUs (AMD EPYC).", "r²SCAN+rVV10 single point in our DFT code, 5 runs (108 atoms): 37 to 85 s each on 16 vCPUs (AMD EPYC, AMD EPYC 9755).", "r²SCAN+rVV10 relaxation in our DFT code, 11 runs (108 atoms): 65 to 941 s each on 16 vCPUs (AMD EPYC, AMD EPYC 9755, Intel Xeon).", "HSE06 single point in our DFT code (108 atoms): 18 s on one H200.", "HSE06 relaxation in our DFT code, 9 runs (108 atoms): 13 to 32 s each on one H100.", "HSE06 search for a lower electronic state in our DFT code, 4 runs (108 atoms): 48 to 72 s each on one H100.", "r²SCAN+rVV10 search for a lower electronic state in our DFT code, 3 runs (108 atoms): 399 to 918 s each on 16 vCPUs (AMD EPYC, AMD EPYC 9755, Intel Xeon).", "screened hybrid single point in our DFT code (108 atoms): 23 s on one H200.", "screened hybrid single point with a search for a lower electronic state in our DFT code, 4 runs (108 atoms): 50 to 125 s each on one H100.", "rev-vdW-DF2 single point in our DFT code (108 atoms): 30 s on 16 vCPUs (AMD EPYC).", "rev-vdW-DF2 relaxation with a search for a lower electronic state in our DFT code, 4 runs (108 atoms): 107 to 454 s each on 16 vCPUs (AMD EPYC 9755, Intel Xeon).", "r²SCAN+rVV10 spin–orbit single point in our DFT code (108 atoms): 14 s on one H200.", "r²SCAN+rVV10 spin–orbit single point with a search for a lower electronic state in our DFT code, 3 runs (108 atoms): 25 to 46 s each on one H100."]}